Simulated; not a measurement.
{"formula": "Ba2Au3In2", "space_group": "C2/m", "property": "Mössbauer parameters", "of": {"nucleus": "197Au"}, "method": {"name": "r²SCAN", "program": "dft", "known_error": "Those of linear gold(I) were 11 to 38% too small, and those of square-planar gold(III) up to 1.9 mm/s off, most of all where the measured one is near zero."}, "notes": ["Spin–orbit coupling is left out, which can move the gradients at and beside Au and In. In our tests it moved some heavy elements' by next to nothing, and Bi's in Bi₂Se₃ by over half.", "The line was fitted to shifts from −1.47 to +2.45 mm/s, so one outside that range may be further off."], "values": {"sites": {"Au1": {"isomer_shift_mm_per_s": null, "quadrupole_splitting_mm_per_s": 1.93, "Vzz_1e21_V_per_m2": 18.2, "asymmetry": 0.03, "Vzz_axis": "along a"}, "Au2": {"isomer_shift_mm_per_s": null, "quadrupole_splitting_mm_per_s": 2.49, "Vzz_1e21_V_per_m2": 21.9, "asymmetry": 0.67, "Vzz_axis": "at 65° to its shortest bond (to In)"}, "Au3": {"isomer_shift_mm_per_s": null, "quadrupole_splitting_mm_per_s": -3.81, "Vzz_1e21_V_per_m2": -35.5, "asymmetry": 0.28, "Vzz_axis": "at 16° to its shortest bond (to Au)"}}}, "structure": {"cell": {"a": 16.677, "b": 4.741, "c": 13.246, "beta": 124.61}, "sites": [["Ba", "4i", 0.1117, 0, 0.4546], ["Ba", "4i", 0.2265, 0, 0.8387], ["Au", "4i", 0.0975, 0, 0.9617], ["Au", "4i", 0.3438, 0, 0.6938], ["Au", "4i", 0.4395, 0, 0.3724], ["In", "4i", 0.1094, 0, 0.1776], ["In", "4i", 0.4498, 0, 0.1659]], "relaxed_in": "r²SCAN", "starting_structure": "a calculated one from the Alexandria database"}, "ground_state": {"method": "r²SCAN", "program": "dft", "energy_above_hull_meV_per_atom": 91, "magnetic_order": "none"}, "notes_on_the_results": {"notes": ["The parameters are for atoms at rest. Velocities are for the γ ray of 77.3 keV. The splitting has the sign of eQVzz, for the ground level's tabulated quadrupole moment Q of +547 mb (Stone, IAEA, INDC(NDS)-0833, 2021). A site's number counts its element's sites in the structure's order.", "At Au1 the isomer shift comes out as +5.42 mm/s.", "At Au2 the isomer shift comes out as +6.51 mm/s.", "At Au3 the isomer shift comes out as +6.28 mm/s.", "By Löwdin's projections in the DFT code, Au1's d orbitals hold 9.65 electrons, and dxy + dx²−y² − (dxz + dyz)/2 − dz² is −0.02, with z along the axis of Vzz; Au2's d orbitals hold 9.68 electrons, and dxy + dx²−y² − (dxz + dyz)/2 − dz² is −0.03, with z along the axis of Vzz; Au3's d orbitals hold 9.73 electrons, and dxy + dx²−y² − (dxz + dyz)/2 − dz² is +0.04, with z along the axis of Vzz. These counts move charge from anions to cations, so they compare only between sites with like neighbours, and to about 0.03 electron. A positive imbalance makes Vzz more positive, but uneven p orbitals, which aren't counted, often outweigh it.", "The isomer shift is against a source in Pt, from the density at the nucleus by a straight line that is fitted to the measured shifts of 12 sites. It misses those by nearly a fifth of their range, so the shift isn't given as a value."]}, "run_times": {"this_property": ["r²SCAN single point with electric field gradients (14 atoms, 450 k-points): 30 s on 16 vCPUs (Intel Xeon).", "r²SCAN single point with electric field gradients on a coarser k-mesh as a check (14 atoms, 225 k-points): 98 s on 4 vCPUs (Intel Xeon).", "r²SCAN single point (14 atoms, 225 k-points): 17 s on 16 vCPUs (AMD EPYC).", "Together these used 19 vCPU-minutes."]}}